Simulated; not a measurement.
{"formula": "RbCu2VS4", "space_group": "Ama2", "property": "point defect", "of": {"defect": "Dy on Cu's site", "site": ["Cu", "4b", 0.25, 0.396, 0.2464]}, "method": {"name": "DD-RSH-CAM supercell at one k-point, with the atoms held where r²SCAN left them after a search in PBEsol, and corrected for its size, with the 4f electrons of Dy held in the core, as many as Dy³⁺ has", "program": "VASP 6.6.1, with our DFT code for the band gap and the permittivities, and pydefect 0.10.1 for the correction", "known_error": "This sort of defect wasn't checked systematically, but donors' levels deeper than 0.1 eV were 0.4 eV from measured ones on average, and anion vacancies' 0.2 eV; any level at which the 4f shell of Dy gains or loses an electron is missing, and so is any charge that needs one."}, "notes": ["Charges from +2 to 0 were calculated, in a supercell of 64 atoms whose images lie 12.1 Å apart. There, at one mean-value k-point, away from Γ, VASP relaxed twelve defect structures with PBEsol, and then, with r²SCAN, the best at each charge that the defect held. A relaxation stops, often at its first step in the second functional, once it is predicted to gain under 4 meV more in the first or 8 meV in the second, and that gain is counted. One that runs out of steps may have up to 50 meV left. The size correction (after Kumagai and Oba) uses a static permittivity of 7.5 to 8.7 by axis. Of two sites it is on the one that is lowest at a charge of +2, by 0.32 eV in PBEsol. Its other charges were started only there, and on another site its levels may differ.", "Only the nearest neighbours are listed, so longer bonds may be left out.", "The remaining notes are on the crystal's structure and ground state.", "r²SCAN puts Cu's and Ag's filled d levels too high, so such a compound's gap is typically 0.6 to 1.1 eV too narrow, and can close."], "caution": "Some of these results are doubtful; see the notes after them.", "values": {"host_band_gap_eV": 3.07, "stable_charges": [2, 1, 0], "further_charges_may_be_stable": true, "transition_levels": [{"charges": "+2/+1", "above_valence_band_eV": 0.05, "below_conduction_band_eV": 3.01}, {"charges": "+1/0", "above_valence_band_eV": 2.67, "below_conduction_band_eV": 0.4}]}, "structure": {"cell": {"a": 7.404, "b": 18.397, "c": 5.391}, "sites": [["Rb", "4b", 0.25, 0.1826, 0], ["Cu", "4a", 0, 0, 0.2629], ["Cu", "4b", 0.25, 0.396, 0.2464], ["V", "4b", 0.25, 0.3934, 0.7468], ["S", "4b", 0.25, 0.2991, 0.5096], ["S", "4b", 0.25, 0.4927, 0.5137], ["S", "8c", 0.0095, 0.3942, 0.9814]], "relaxed_in": "r²SCAN", "starting_structure": "a measured one from the Crystallography Open Database"}, "ground_state": {"method": "r²SCAN", "program": "our DFT code", "energy_above_hull_meV_per_atom": 0, "magnetic_order": "none"}, "notes_on_the_results": {"notes": ["VASP then ran DD-RSH-CAM on three of the defect's structures and on the perfect cell, with the atoms held. Those are the states that were stable in r²SCAN or might become so, and the hybrid hasn't tested any other charge. The valence-band top is the perfect cell's highest level, moved by r²SCAN's step from its k-point to the true top, and the gap of 3.1 eV is DD-RSH-CAM's by our DFT code. DD-RSH-CAM's share of exact exchange falls from 100% at short range to 18% at long range, which is the inverse of the crystal's electronic permittivity, and is half way between at 0.4 Å. Where a band edge is made of d levels whose shell isn't full, DD-RSH-CAM's gap can be far too wide: by 1 to 3 eV in the monoxides from MnO to NiO (Liu et al., 2020, J. Phys.: Condens. Matter 32, 015502). In our tests it is 0.7 eV too wide in TiO₂, whose shell is empty, and in LiCoO₂, whose cobalt has no moment, it is 6.5 eV where HSE06 gives 4.2. In our tests DD-RSH-CAM gives Cu₂O its measured gap, but makes those of CuCl, CuBr and CuI 0.5 to 0.8 eV too wide.", "As the Fermi level rises through the gap, the defect's charge goes from +2 to +1, then 0. (+2/+1) lies 0.05 eV above the valence-band top and 3.01 eV below the conduction-band bottom. (+1/0) lies 2.67 eV above the valence-band top and 0.40 eV below the conduction-band bottom. No negative state was found to be stable in the gap.", "Counting from the valence-band top, the study from r²SCAN's energies, in HSE06's gap of 2.1 eV, has (+2/+1) at 0.58 eV; (+1/0) at 1.65 eV. That puts (+2/+1) 1.57 eV and (+1/0) 0.50 eV below HSE06's conduction-band bottom.", "At a charge of +2, it has 6 S at 2.58 to 2.89 Å, 2 Cu at 3.06 Å and 1 V at 3.09 Å, where Cu had 4 S at 2.28 Å and 2 V at 2.70 Å (of which 1 V is now 3.39 Å away), and lies 1.4 Å off the site, and 2 S atoms have moved 0.7 to 0.8 Å off their sites. At a charge of +1, with one unpaired electron and 83% of the atoms' spin on one V, it has 6 S at 2.63 to 3.04 Å, 1 V at 3.04 Å and 2 Cu at 3.07 Å, where Cu had 4 S at 2.28 Å and 2 V at 2.70 Å (of which 1 V is now 3.37 Å away), and lies 1.3 Å off the site, and 2 S atoms have moved 0.7 to 0.8 Å off their sites. At a charge of 0, it has 6 S at 2.61 to 3.15 Å, 1 V at 3.08 Å and 2 Cu at 3.16 Å, where Cu had 4 S at 2.28 Å and 2 V at 2.70 Å (of which 1 V is now 3.24 Å away), and lies 1.1 Å off the site, and one S atom has moved 0.8 Å away from the defect's site.", "At a charge of 0, DD-RSH-CAM leaves a force of 2.2 eV/Å, net of any in the perfect cell, on an atom, so that state might gain up to some tenths of an eV by relaxing.", "The 4f electrons of Dy are held in the core, so any band edge, level or trapping that they would bring is left out. No run was made at a negative charge, since the search stops where PBEsol shows no level of the defect's own for more electrons, so such a state isn't ruled out. That near the valence-band top, and at so high a charge, (+2/+1) may not lie in the gap at all, given the error of the correction for the cell's size."]}, "run_times": {"this_property": ["Our DFT code, r²SCAN DFPT permittivity and Born charges with their ground state (16 atoms, 72 k-points, further k-points of its own for the field's response): 27 s on 16 vCPUs (AMD EPYC).", "Our DFT code, RPA@r²SCAN dielectric matrix at one q-point with its ground state (16 atoms, 4 k-points, 1,532 empty bands, 150 eV screening cutoff): 48 s on 16 vCPUs (AMD EPYC).", "Our DFT code, DD-RSH-CAM single point (16 atoms, 48 k-points): 3.6 min on 16 vCPUs (Intel Xeon).", "Our DFT code, DD-RSH-CAM's screened stand-in single point with band energies (16 atoms, 48 k-points, bands at 1 k-point): 5.9 min on 16 vCPUs (Intel Xeon).", "Our DFT code, r²SCAN single point (16 atoms, 36 k-points): 36 s on 4 vCPUs (Intel Xeon Platinum 8259CL).", "Our DFT code, HSE06 single point with band energies (16 atoms, 48 k-points, bands at 1 k-point): 4.1 min on 16 vCPUs (AMD EPYC).", "Our DFT code, r²SCAN single point with band energies (16 atoms, 48 k-points, bands at 4 k-points): 18 s on 4 vCPUs (AMD EPYC).", "Our DFT code, r²SCAN DFPT Γ-point phonons, permittivity and Born charges with their ground state (16 atoms, 72 k-points, further k-points of its own for the field's response): 4.0 min on 4 vCPUs (AMD EPYC 9R45).", "pydefect, finite-size charge corrections, 11 runs: 2 to 3 s each on 4 vCPUs (AMD EPYC), summing to 24 s.", "Its runs, timed or not, include those on the perfect crystal, and the semilocal search for the defect's structures."]}}